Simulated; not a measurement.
{"formula": "Ba5TaN4F2", "space_group": "Amm2", "property": "relaxed structure and formation energy", "method": {"name": "r²SCAN", "program": "dft", "known_error": "On compounds other than oxides and halides in our tests, it missed measured formation enthalpies by 0.06 eV per atom and volumes by 1.6% on average. Its competing phases and elements may have used any of our builds. Put on one zero, their energies agreed within 0.13 meV per atom in nine of ten, but about one magnetic run in fifty ended in another state."}, "notes": ["A learned potential took the relaxation's first steps, and DFT finished it. No distortion of lower symmetry was looked for, except any that an order of spins or orbitals brings, so the crystal may be unstable against one.", "The values with spin–orbit coupling rest on a further run, with no atom moved and the spins started along c. All the others leave it out.", "In our tests the cohesive energies of 22 transition metals missed by 0.4 eV per atom on average, and a compound carries its elements' errors in proportion.", "A label such as Ba1 counts that element's sites, in the structure's order.", "The formation energy is relative to bcc Ba, bcc Ta, N₂ molecules and F₂ molecules.", "Our list of phases has no other structure of this formula, so none was compared.", "Its gap is called direct or indirect in the zone of the magnetic cell, which is twice as large as the crystal's primitive cell and folds its bands.", "r²SCAN can choose the wrong magnetic order, or give one to a crystal that really has none."], "values": {"formation_energy_eV_per_atom": -1.796, "energy_above_hull_meV_per_atom": 57, "cohesive_energy_eV_per_atom": 5.05, "band_gap_eV": 0.64, "gap_is_direct": false, "least_direct_gap_eV": 0.87, "density_g_per_cm3": 6.1, "volume_Å3_per_atom": 21.82, "magnetic_order": "antiferromagnetic", "kind_of_order_is_decided_in_this_method": true, "net_moment_μB_per_formula_unit": 0.0, "formation_energy_with_spin_orbit_eV_per_atom": -1.796, "band_gap_with_spin_orbit_eV": 0.64, "dimensions_of_bonding": 3, "is_polar": true, "nearest_neighbours_Å": {"Ta–N": 1.96, "Ba–N": 2.6, "Ba–F": 2.74}, "neighbours": {"Ba1": "2 N at 2.60 Å (129° apart) and 4 F (2 at 2.89 and 2 at 3.23 Å)", "Ba2": "3 N (1 at 2.70, 1 at 2.73 and 1 at 2.77 Å) and 2 F at 2.74 and 2.87 Å [1 more N at 3.60 Å]", "Ta": "4 N (2 at 1.96 and 2 at 1.97 Å) [TaN₄ tetrahedron]", "N1": "1 Ta at 1.96 Å and 3 Ba (1 at 2.60 and 2 at 2.70 Å)", "N2": "1 Ta at 1.97 Å and 4 Ba (2 at 2.73 and 2 at 2.77 Å)", "F": "6 Ba at 2.74 to 3.23 Å"}, "shortest_distances_of_other_pairs_Å": {"Ba–Ba": 3.54, "Ba–Ta": 3.82}, "lowest_mixture_of_other_formulas": [{"formula": "Ba2TaN3", "space_group": "C2/c", "share_of_atoms": 0.5, "formation_energy_eV_per_atom": -1.321, "structure_is_from": "the Materials Project"}, {"formula": "BaF2", "space_group": "Fm-3m", "share_of_atoms": 0.25, "formation_energy_eV_per_atom": -4.183, "structure_is_from": "the Materials Project"}, {"formula": "Ba2N", "space_group": "R-3m", "share_of_atoms": 0.25, "formation_energy_eV_per_atom": -0.59, "structure_is_from": "the Materials Project"}], "energy_above_that_mixture_meV_per_atom": 57}, "structure": {"cell": {"a": 7.868, "b": 10.44, "c": 6.377}, "sites": [["Ba", "2a", 0, 0, 0], ["Ba", "8f", 0.2746, 0.1765, 0.4835], ["Ta", "2b", 0.5, 0, 0.9932], ["N", "4c", 0.2984, 0, 0.1743], ["N", "4e", 0.5, 0.1542, 0.8146], ["F", "4d", 0, 0.2359, 0.7625]], "relaxed_in": "r²SCAN", "before_relaxation": {"source": "a calculated one from the Alexandria database", "space_group": "Amm2", "cell": {"a": 7.958, "b": 10.629, "c": 6.438}, "sites": [["Ba", "2a", 0, 0, 0], ["Ba", "8f", 0.2755, 0.1762, 0.4847], ["Ta", "2b", 0.5, 0, 0.9953], ["N", "4c", 0.2996, 0, 0.1773], ["N", "4e", 0.5, 0.1535, 0.8172], ["F", "4d", 0, 0.2282, 0.7755]]}}, "notes_on_the_results": {"notes": ["The hull is built from a list of measured and predicted phases of these elements, in the same method. Most of those were relaxed by a learned potential and then loosely by DFT, which in a few left the potential's cell as it was. Unlike the crystal, the competing phases and elements weren't searched for opposed orders of spins that no one atom holds, which could lower some of them.", "Through its 2 N and 4 F, Ba1 shares edges with 8 Ba, and corners with 8 Ba (Ba–F–Ba 98 to 180°) and 2 Ta. Through its 3 N and 2 F, Ba2 shares edges with 6 Ba, and corners with 6 Ba (Ba–N/F–Ba 86 to 171°) and 3 Ta. Through its 4 N, Ta shares corners with 14 Ba.", "Each spin is spread over several atoms or lies between them. The spin density's absolute value adds up to 0.88 μB per formula unit, and the moments within atomic spheres, without their signs, to 0.13. The state that counts as parallel spins has a net moment of 1.00 μB per formula unit."]}, "run_times": {"relaxation_and_ground_state": ["The learned potential PET-MAD, first guess at the structure, which DFT may not use (12 atoms): 20 s on 4 vCPUs (AMD EPYC).", "r²SCAN single point, 13 runs: from 11 s (12 atoms, 48 k-points, light settings) to 34 s (12 atoms, 144 k-points, spin-polarised) on 4 vCPUs (AMD EPYC), summing to 4.8 min.", "r²SCAN single point, 3 runs: from 13 s (12 atoms, 360 k-points) to 16 s (24 atoms, 24 k-points, spin-polarised, light settings) on 16 vCPUs (AMD EPYC), summing to 45 s.", "r²SCAN relaxation, 3 runs (12 atoms): from 11 s (144 k-points, 4 steps) to 17 s (72 k-points, spin-polarised, 6 steps) on 16 vCPUs (AMD EPYC), summing to 41 s.", "r²SCAN single point, 27 runs (spin-polarised): from 12 s (12 atoms, 24 k-points, light settings) to 6.5 min (24 atoms, 72 k-points) on 4 vCPUs (Intel Xeon), summing to 42 min.", "r²SCAN single point with band energies (24 atoms, 72 k-points, bands at 106 k-points, spin-polarised): 6.5 min on 16 vCPUs (Intel Xeon).", "r²SCAN single point with band energies, 3 runs (24 atoms, spin-polarised): from 2.4 min (24 k-points, bands at 13 k-points) to 14 min (72 k-points, bands at 51 k-points) on 4 vCPUs (Intel Xeon), summing to 20 min.", "r²SCAN+SOC single point with band energies (24 atoms, 24 k-points, bands at 13 k-points): 35 min on 4 vCPUs (Intel Xeon).", "Together these used 8.9 vCPU-hours."]}}